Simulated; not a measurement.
{"formula": "LaPdF6", "space_group": "P-1", "property": "electric field gradients and quadrupole couplings", "method": {"name": "r²SCAN", "program": "dft", "known_error": "In our tests on 74 crystals, none a known magnet or with a U, 83 quadrupole couplings lay typically 10% from the measured ones, but small ones can be far off, and in four salts with nearly degenerate d orbitals Fe's Mössbauer splittings were mostly 1.6 to 3 times too large."}, "notes": ["The gradients are for atoms at rest. Vzz is the tensor's principal value of largest size. A coupling is the size of eQVzz/h, for the isotope's tabulated quadrupole moment Q (Stone, IAEA, INDC(NDS)-0833, 2021). A site's number counts its element's sites in the structure's order.", "The gradients are those of the magnetic state, whose order, uneven filling of the orbitals or slight distortion can give a site a gradient or an asymmetry that the structure's symmetry forbids. Where it makes a site's atoms differ, the largest is given. An NQR line leaves out the hyperfine field of that order, which would split it.", "The remaining notes are on the crystal's structure and ground state.", "r²SCAN can choose the wrong magnetic order, or give one to a crystal that really has none."], "caution": "The crystal's structure or ground state is in some doubt; see the notes after the results.", "values": {"sites": {"La": {"Vzz_1e21_V_per_m2": 9.37, "asymmetry": 0.69, "Vzz_axis": "at 41° to its shortest bond (to F)", "isotope": "139La", "quadrupole_coupling_size_MHz": 46.7, "highest_NQR_line_MHz": 9.5}, "Pd": {"Vzz_1e21_V_per_m2": null}, "F1": {"Vzz_1e21_V_per_m2": 15.9, "asymmetry": 0.28}, "F2": {"Vzz_1e21_V_per_m2": 17.6, "asymmetry": 0.3}, "F3": {"Vzz_1e21_V_per_m2": 6.96, "asymmetry": 0.69}}}, "structure": {"cell": {"a": 4.288, "b": 4.801, "c": 5.583, "alpha": 80.09, "beta": 73.48, "gamma": 89.87}, "sites": [["La", "1a", 0, 0, 0], ["Pd", "1h", 0.5, 0.5, 0.5], ["F", "2i", 0.1421, 0.6061, 0.772], ["F", "2i", 0.2223, 0.1691, 0.5341], ["F", "2i", 0.4336, 0.7698, 0.1549]], "relaxed_in": "r²SCAN", "starting_structure": "a calculated one from the Alexandria database"}, "ground_state": {"method": "r²SCAN", "program": "dft", "energy_above_hull_meV_per_atom": 75, "magnetic_order": "antiferromagnetic"}, "notes_on_the_results": {"notes": ["In 10²¹ V/m², Vzz comes out as −9.98 (asymmetry 0.19) at Pd. That isn't given as a value, since it's what is left of large parts that cancel, on which our codes have disagreed.", "The remaining notes are on the crystal's structure and ground state.", "The crystal's relaxation moved far from the starting structure.", "Without a U, the gap in r²SCAN of a compound with moments on an open d shell can be several times too narrow."]}, "run_times": {"this_property": ["r²SCAN single point with electric field gradients (16 atoms, 192 k-points, spin-polarised): 19 s on 16 vCPUs (AMD EPYC)."]}}